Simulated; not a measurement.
{"conductor": "TiSi2 (C54)", "space_group": "Fddd", "boundary": "(102) twin boundary", "disorientation_deg": 83, "series": ["The resistance of grain boundaries in TiSi2 (C54): twins by 180° about the boundary's normal", "The resistance of the (102) twin boundary in C54 conductors"], "method": "Landauer transmission at zero bias between two semi-infinite perfect crystals, from plane-wave PAW DFT in our DFT code, in r²SCAN, PBEsol and LAK (the meta-GGA of Lebeda, Aschebrock and Kümmel), all on one structure. The junction's potential comes from a slab of 186 atoms, with about 15 Å or more of each crystal, k-points that span 38 Å or more, a Gaussian smearing of 0.1 eV and no search for lower electronic states. The program then solved that slab again with Fermi–Dirac occupations at 300 K, on k-points that it chose for an error of 1% in the resistance (256 inequivalent ones in r²SCAN, where the table of runs counts the first run's). Each crystal's potential comes from a bulk run of its own. The plane waves fade out smoothly around 360 eV in r²SCAN, 330 eV in PBEsol and 570 eV in LAK. The conductance per area, G, is averaged over the electrons' energies at 300 K, with the atoms at rest, and is summed over 633 inequivalent k-points in r²SCAN, which the program refined. With G₁ and G₂ the perfect crystals' ballistic conductances, the specific resistance is 1/G − (1/G₁ + 1/G₂)/2, a formula that takes the arriving electrons' directions to be randomised. 1 fΩ m² is 10⁻¹⁵ Ω m².", "structure_found_by": "The clean boundary is flat, ordered and at 0 K. 656 trials on interatomic potentials, ranked by the learned potential PET-MAD, proposed its forms, at the crystal's own composition. r²SCAN relaxed the best in a periodic bicrystal, whose boundaries are about 13 Å apart, and this is the lowest that ended soundly, or the simplest that ties with it. It was then set between two perfect crystals at r²SCAN's lattice, which were held at the offset of that bicrystal's grains, and r²SCAN relaxed the 19 Å between them again, in a slab with about 7 Å or more of each.", "tests": "On 15 ordered grain boundaries in 11 conductors, 25 Å of each crystal in the slab changed the resistance by at most 0.5%. Relaxing a region about 10 Å thicker around each of those boundaries changed its resistance by at most 2%. As a second code, SIESTA with TBtrans repeated 200 of our smaller ordered boundaries in PBEsol, on the same structures and by the same formula. Of those, 95 had a guest, and 183 were drawn at random. It gave no result on 2 more. Our DFT code's whole resistance differed from SIESTA's by a median 1.3%, and by at most 20%.", "lab_check": "We found no usable measurement of the resistance of a boundary or fault in such a compound. On elemental metals' clean boundaries this method missed its lab check, as in earlier studies, since real polycrystals resisted up to several times as much.", "doubts": ["Some of these results are doubtful; see the notes after them."], "results": {"r²SCAN": {"specific_resistance_fOhm_m2": 1.7, "conductance_per_fOhm_m2": 0.2989, "perfect_crystal's_ballistic_conductance_per_fOhm_m2": 0.609, "percent_of_channels_reflected": 50.9, "program's_estimate_of_the_k_sum's_error_in_the_conductance_percent": 0.7}, "PBEsol": {"specific_resistance_fOhm_m2": 1.69, "conductance_per_fOhm_m2": 0.2996, "perfect_crystal's_ballistic_conductance_per_fOhm_m2": 0.609, "percent_of_channels_reflected": 50.8, "program's_estimate_of_the_k_sum's_error_in_the_conductance_percent": 0.7}, "LAK": {"specific_resistance_fOhm_m2": 1.69, "conductance_per_fOhm_m2": 0.3013, "perfect_crystal's_ballistic_conductance_per_fOhm_m2": 0.612, "percent_of_channels_reflected": 50.8, "program's_estimate_of_the_k_sum's_error_in_the_conductance_percent": 0.7}}, "range_across_methods_as_percent_of_their_mean": 1.1, "resistivity_that_one_such_boundary_across_a_line_every_10_nm_would_add_uOhm_cm": {"r²SCAN": 17.0, "PBEsol": 16.9, "LAK": 16.9}, "copper_calculated_likewise": {"boundary": "Σ5 (210)[001] symmetric tilt boundary", "specific_resistance_fOhm_m2": {"r²SCAN": 0.142, "PBEsol": 0.14, "LAK": 0.146}, "this_boundary's_over_that": {"r²SCAN": 12, "PBEsol": 12, "LAK": 12}}, "the_boundary": {"about": "In r²SCAN, for the clean boundary in the periodic bicrystal. A bond joins unlike atoms within 3.47 Å. An atom is disturbed if its neighbours lie, as a root mean square, over a tenth of the shortest bond from their places in either grain.", "lattice_constants_A": [4.779, 8.228, 8.521], "energy_J_m2": 1.057, "excess_volume_A3_per_A2": 0.13, "repeat's_area_A2": 52.7, "the_boundary's_plane_is": "no mirror or glide plane", "disturbed_atoms_per_nm2": 28.5, "net_bonds_missing_per_nm2": 3.8, "shortest_distances_A": {"bicrystal": {"Si–Si": 2.35, "Si–Ti": 2.42, "Ti–Ti": 3.08}, "bulk": {"Si–Si": 2.52, "Si–Ti": 2.55, "Ti–Ti": 3.19}}}, "its_electrons": {"method": "r²SCAN", "percent_reflected_at_0.15_eV_below_the_Fermi_level_at_it_and_0.15_eV_above": [50, 51, 51], "least_and_most_Bader_charge_e": {"between_the_crystals": {"Ti": [1.17, 1.27], "Si": [-0.84, -0.39]}, "in_the_lower_crystal": {"Ti": 1.25, "Si": -0.62}}}, "structure": {"repeat_in_the_plane_A": [[4.114, 6.4025, 0.0], [-4.114, 6.4025, 0.0]], "lower_crystal": {"fills_the_heights_below_A": 3.511, "vectors_A": [[-4.114, -6.4025, 0.0], [4.114, -6.4025, 0.0], [0.0, 4.619, 1.5901]], "atoms_A": [["Ti", 6.166, 4.096, 11.064], ["Ti", 4.109, 3.57, 8.679], ["Si", 0.715, 3.044, 6.294], ["Si", 3.389, 3.044, 6.294], ["Si", 1.332, 3.57, 8.679], ["Si", 6.886, 3.57, 8.679]]}, "atoms_between_A": [["Ti", -0.01, 8.922, 3.906], ["Si", 1.325, 2.516, 3.908], ["Si", -1.347, 2.514, 3.913], ["Ti", 2.049, 4.827, 4.705], ["Si", 0.71, 11.235, 4.696], ["Si", -0.728, 4.831, 4.705], ["Ti", -0.009, 0.738, 5.507], ["Si", 1.332, 7.138, 5.497], ["Si", -1.343, 7.14, 5.494], ["Ti", 2.052, 9.448, 6.3], ["Si", 0.714, 3.044, 6.296], ["Si", -0.737, 9.446, 6.287], ["Ti", -0.004, 5.353, 7.089], ["Si", -2.786, 5.361, 7.072], ["Si", 2.779, 5.353, 7.082], ["Si", 0.71, 7.673, 7.867], ["Ti", -2.065, 7.664, 7.876], ["Si", -0.727, 1.277, 7.915], ["Ti", -0.022, 9.97, 8.671], ["Si", -1.354, 3.582, 8.678], ["Si", 1.318, 3.56, 8.704], ["Ti", 2.039, 5.874, 9.449], ["Si", -0.735, 5.914, 9.456], ["Si", -3.416, 5.891, 9.449], ["Si", -1.343, 8.222, 10.257], ["Si", 1.314, 8.204, 10.292], ["Ti", -0.039, 1.781, 10.396], ["Ti", -2.033, 4.09, 11.042], ["Si", 0.728, 4.136, 11.077], ["Si", -0.757, 10.49, 11.086], ["Si", 2.682, 6.388, 11.738], ["Si", -2.596, 6.434, 11.755], ["Ti", -0.035, 6.465, 11.855], ["Si", 0.575, 9.075, 12.587], ["Ti", -2.079, 8.852, 12.703], ["Si", -0.623, 2.749, 12.794], ["Ti", -0.012, 0.372, 13.698], ["Si", 1.506, 6.745, 13.745], ["Si", -1.518, 6.758, 13.934], ["Si", 0.67, 4.441, 14.088], ["Ti", -2.137, 4.371, 14.182], ["Si", -0.827, 10.796, 14.289], ["Ti", 0.025, 8.483, 15.091], ["Si", -1.305, 2.125, 15.17], ["Si", 1.294, 2.157, 15.193], ["Si", -3.395, 6.215, 16.011], ["Ti", 2.09, 6.175, 16.027], ["Si", -0.616, 6.215, 16.084], ["Si", 1.368, 10.3, 16.693], ["Si", -1.302, 10.256, 16.706], ["Ti", 0.044, 3.891, 16.714], ["Si", 0.739, 7.995, 17.54], ["Ti", -2.049, 7.969, 17.569], ["Si", -0.713, 1.593, 17.579], ["Ti", 0.007, 12.059, 18.354], ["Si", 1.344, 5.662, 18.37], ["Si", -1.353, 5.664, 18.376], ["Si", 0.729, 3.358, 19.134], ["Ti", -2.059, 3.359, 19.124], ["Si", -0.721, 9.756, 19.135], ["Ti", 0.006, 7.452, 19.934], ["Si", 2.789, 7.459, 19.946], ["Si", -2.779, 7.46, 19.947], ["Ti", 2.065, 5.139, 20.738], ["Si", -0.703, 5.14, 20.746], ["Si", 0.727, 11.543, 20.735], ["Ti", 0.01, 2.833, 21.524], ["Si", -1.328, 9.233, 21.527], ["Si", 1.345, 9.239, 21.522], ["Ti", -2.054, 6.926, 22.327], ["Si", 3.397, 6.928, 22.331], ["Si", 0.724, 6.924, 22.32]], "upper_crystal": {"fills_the_heights_above_A": 22.721, "vectors_A": [[4.114, 6.4025, 0.0], [-4.114, 6.4025, 0.0], [0.0, -4.619, 1.5901]], "atoms_A": [["Ti", -6.166, 8.709, 23.914], ["Ti", -4.109, 9.235, 21.529], ["Si", -0.715, 9.761, 19.144], ["Si", -3.389, 9.761, 19.144], ["Si", -1.332, 9.235, 21.529], ["Si", -6.886, 9.235, 21.529]]}}, "notes_on_the_results": {"doubts": ["In LAK: the program didn't reach its target for the k-points."]}, "run_times": ["r²SCAN relaxation between two leads, in our DFT code (126 atoms): 14 s on one H200.", "r²SCAN transmission in our DFT code (186 atoms): 441 s on one H100.", "PBEsol transmission in our DFT code (186 atoms): 317 s on one H200.", "LAK transmission in our DFT code (186 atoms): 328 s on one H200."]}